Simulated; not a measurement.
{"formula": "FePd2Ag", "space_group": "R3m", "property": "Bader charges", "method": {"name": "r²SCAN, with Bader's analysis of the density", "program": "our DFT code", "known_error": "In our tests on over 100 crystals, our DFT code's and VASP's mean charges of an element differed by 0.01 e in the median, and by about 0.3 e at most, in perchlorates, where our DFT code's match a calculation with all the electrons."}, "notes": ["A Bader charge is not an oxidation state: in a salt it's usually smaller, and in an alloy it also counts how the atoms share the space.", "Our own script averages the atoms' charges, and gives any maximum of the density on a bond between two like atoms of a non-metal or metalloid to those atoms.", "Electrons between the atoms, as in an electride, count as an atom's unless the density has a maximum there.", "The remaining notes are on the crystal's structure and ground state.", "r²SCAN puts the magnetic metals Cr, Fe and Co too low in energy beside many of their compounds, so one that has been made can seem unstable, most of all where that element is among its competing phases.", "r²SCAN can give a metal moments that are too large, or that the real one lacks, and can choose the wrong order."], "caution": "The crystal's structure or ground state is in some doubt; see the notes after the results.", "values": {"mean_charges_e": {"Fe": 0.57, "Pd": -0.32, "Ag": 0.06}, "mean_basin_volumes_Å3": {"Fe": 11.5, "Pd": 16.2, "Ag": 15.8}}, "structure": {"cell": {"a": 2.785, "c": 26.705}, "sites": [["Fe", "3a", 0, 0, 0], ["Pd", "3a", 0, 0, 0.4103], ["Pd", "3a", 0, 0, 0.5896], ["Ag", "3a", 0, 0, 0.1668]], "relaxed_in": "r²SCAN", "starting_structure": "a calculated one from the Alexandria database"}, "ground_state": {"method": "r²SCAN", "program": "our DFT code", "energy_above_hull_meV_per_atom": 56, "magnetic_order": "ferromagnetic", "kind_of_order_is_decided_in_this_method": false}, "notes_on_the_results": {"notes": ["The remaining notes are on the crystal's structure and ground state.", "The magnetic order is undecided, since the lowest states are too close to rank with confidence."]}, "run_times": {"this_property": ["Our DFT code, r²SCAN single point with Bader charges (4 atoms, 4,624 k-points, spin-polarised): 1.9 min on 16 vCPUs (Intel Xeon)."]}}